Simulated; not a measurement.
{"material": "MnAs on GaAs(001)", "family": "semiconductors under one contact", "design": {"semiconductor": "GaAs", "face": "(001)", "contact": "MnAs"}, "method": "Our DFT code. The contact is strained by up to 7% to fit the semiconductor's face, in up to eight orientations. For each, the learned potential PET-MAD searches where the two crystals end and how their outer atoms lie. Cells are ranked by its interface energy plus its energy for straining 1 nm of the contact. The lowest four, of those within 0.4 J/m² of the lowest, are relaxed in r²SCAN with PAW at 480 eV. Each alternates semiconductor and contact, with no vacuum and two interfaces, which are searched separately. Unless the face is polar, its barrier is the mean of the two. The electrostatic potential in the semiconductor's middle places the bulk's HSE06 band edges against r²SCAN's Fermi level, and the result is the mean over the cells. A cell's k-mesh is shifted to leave out the zone's centre and its other high-symmetry points, so that r²SCAN's narrow gap holds the Fermi level back less. VASP supplied the edges' small steps from the k-mesh to the true extrema, and the valence edge's rise by spin–orbit coupling.", "check_against_measurements": {"summary": "The calculated electron barriers were compared with 84 published values, for cleanly laid metals and a few silicides on 16 semiconductors, and their difference between two semiconductors under one contact was 0.42 eV off (root mean square), or 0.38 eV without two partly finished cases. Diamond, SiC, GaN and ZnO were then set aside, as their barriers had been 0.6 to 1.2 eV off in separate checks of changing the contact, and on the other eleven it was 0.30 eV off, against 0.58 eV for predicting none, with barriers that were 0.16 eV too low on average, and nearly 0.4 eV on ZnS, ZnTe and CdTe. The difference between two contacts on one III–V crystal was worse than predicting none, and so was that between two nitrides or other such compounds on Si or Ge. On Ge, counting a later comparison, six of the seven contacts that were calculated under 0.35 eV measure 0.49 to 0.60. The ordered alloys, InAs, GaSb, AlSb, AlP, BP, BAs, BeTe, CdSe, the polar faces of CdS, compound contacts on any of these but Si and Ge, hole barriers, interface energies and the effect of changing the face are unchecked.", "properties": {"electron barrier": {"bar": "missed, with an error in a change of 0.42 eV, against a bar of 0.40 and 1.50 for predicting no change, once two partly finished cases are counted", "least_change_taken_as_resolved": "0.45 eV"}}, "failed": {"a barrier's change between two contacts on one III–V crystal": "an error in a change of 0.22 eV, against a bar of 0.40 and 0.17 for predicting no change", "a barrier's change between two nitrides or other such compounds on Si or Ge": "an error in a change of 0.36 eV, against a bar of 0.40 and 0.26 for predicting no change"}}, "no_result": "1 of its 1 cells gave no result, as their electrons didn't reach self-consistency, their distances or energies were impossible, or their runs were lost.", "run_times": ["structure search with the learned potential PET-MAD (120 atoms): 796 s on 16 vCPUs (AMD EPYC)."]}